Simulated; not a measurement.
{"material": "LaSc₀.₇₅Y₀.₂₅O₃/CaZrO₃ on SrZr₀.₂₅Sn₀.₇₅O₃(001)", "family": "junctions of perovskite oxides", "design": {"substrate": "SrZr0.25Sn0.75O3", "face": "001", "first": "LaSc0.75Y0.25O3", "second": "CaZrO3"}, "junction": "LaSc₀.₇₅Y₀.₂₅O₃/CaZrO₃ on SrZr₀.₂₅Sn₀.₇₅O₃(001)", "structure": "perovskite", "substrate": "SrZr₀.₂₅Sn₀.₇₅O₃", "face": "(001)", "method": {"program": "dft", "version": "0.2.0 for most permittivities and relaxations of superlattices", "settings": "PAW at 520 eV. Each layer is relaxed in r²SCAN as a strained bulk crystal. Its band edges are those of a dielectric-dependent hybrid, which is PBE0 with its share of exact exchange set once to the inverse of the layer's electronic permittivity in r²SCAN. r²SCAN adds the shifts from a finer k-mesh and from spin–orbit coupling. The potentials at the atoms of an r²SCAN superlattice line up the two layers, whose middles are held while the interfaces relax, and the barriers are the mean of its two interfaces'."}, "check_against_measurements": {"summary": "The barrier for holes was compared with five measured junctions (Schafranek et al., 2011; Treske et al., 2015; Baniecki et al., 2017; Kim et al., 2019; Hoffmann et al., 2026), which are too few for a verdict. Two of the five are photoemission values that their authors think 0.3 and 0.4 eV too small, and two more junctions were left out since laboratories disagree. Its mean error was 0.58 eV in a value, more than the measured values' mean size of 0.34 eV, and 0.43 eV in a change between two junctions, which beats predicting no change (0.73 eV) only through one of the five. Two barriers calculated as 1.1 eV were measured as 0.16 and 0.30 eV, and one calculated as −0.54 eV as 0.15 eV. HSE06, which hadn't been chosen beforehand, did better on the same five, with 0.37 eV in a value and 0.16 eV in a change. The barrier for electrons did worse than predicting no change, with a mean error of 1.2 eV on six junctions, whose values were derived from valence offsets and gaps, or from tunnelling fits that their authors call underestimates (Kim et al., 2017 and 2019; Cho et al., 2021). Alloys and the gaps are unchecked.", "properties": {"barrier for holes": {"bar": "missed, with too few cases, an error in a change of 0.43 eV, against a bar of 0.35 and 0.73 for predicting no change, and an error in a value of 0.58 eV, against a bar of 0.17", "least_change_taken_as_resolved": "0.75 eV"}}, "failed": {"barrier for electrons": "an error in a change of 0.83 eV, against a bar of 0.13 and 0.27 for predicting no change"}}, "warnings": "An alloy is one small ordered cell, the interfaces are undoped, and the atoms don't vibrate. Whether a layer could be grown, or would relax its strain, separate or take another structure, is untested. Each bulk layer keeps a centre of inversion, so a ferroelectric is calculated unpolarised. The superlattice's free planes can polarise. In five junctions with a titanate, barring their moves in the plane changed the r²SCAN line-up by up to 0.05 eV. Relaxed in the DFT code's r²SCAN, eleven alloys' lattice constants lay from 0.1% below to 0.8% above the interpolated ones, so an alloy's strains can be out by that much. Two B cations in equal amounts are in rock-salt order, whose gap may be far from a random alloy's. The layers share an AO plane at one interface and a BO₂ plane at the other, and the barriers are the mean of the two. Those planes leave no charge even where the cations' valences differ, so any electron gas is left out.", "definitions": "The barrier for electrons is the second layer's conduction edge less the first's, and that for holes is the first's valence edge less the second's. Of the four methods, the last is the result, and the only one that the check against measurements speaks of. The substrate only sets the lattice in the plane. Strain is positive under tension, against a lattice that in an alloy is interpolated linearly between calculated ones.", "barriers_from_the_first_layer_into_the_second_eV": {"r²SCAN": {"electrons": -0.442, "holes": 0.341}, "HSE06": {"electrons": -0.746, "holes": 0.36}, "dielectric-dependent hybrid": {"electrons": -0.668, "holes": 0.44}, "that hybrid with spin–orbit coupling": {"electrons": -0.678, "holes": 0.439}}, "calculated_alignment": "staggered (type II)", "layers": [{"material": "LaSc₀.₇₅Y₀.₂₅O₃", "is_an_ordered_model_of_an_alloy": true, "strains_along_the_cell_vectors_in_the_plane_percent": [-0.95, -0.95], "principal_strains_in_the_plane_percent": [-0.95, -0.95], "strain_along_the_growth_percent": 1.05, "mean_bonds_A": {"Sc–O": 2.112, "Y–O": 2.218}, "mean_B_O_B_angles_degrees": {"in the plane": 146.3, "across the plane": 145.8}, "electronic_permittivity_r2scan": 4.54, "share_of_exact_exchange": 0.22, "orbitals_of_the_edges_r2scan": {"valence": {"O 2p": 0.959, "La 5p": 0.01, "La 5d": 0.018, "La 4f": 0.006}, "conduction": {"O 2p": 0.022, "Sc 3d": 0.556, "Y 4d": 0.062, "La 5d": 0.096, "La 4f": 0.262}}, "gap_eV": {"r²SCAN": 4.52, "HSE06": 5.865, "dielectric-dependent hybrid": 6.305, "that hybrid with spin–orbit coupling": 6.306}, "structure_before_relaxing_A": {"symbols": ["O", "O", "O", "O", "O", "O", "O", "O", "O", "O", "O", "O", "Sc", "Sc", "Sc", "Y", "La", "La", "La", "La"], "cell": [[5.745, 0.0, 0.0], [0.0, 5.745, 0.0], [0.0, 0.0, 8.249024]], "positions": [[1.292625, 1.579875, -0.206237], [4.165125, 1.292625, 0.206237], [1.579875, 4.452375, -0.206237], [4.452375, 4.165125, 0.206237], [0.287235, 0.0, 2.062256], [2.585265, 2.8725, 2.062256], [1.292625, 1.579875, 4.330748], [4.165125, 1.292625, 3.918275], [1.579875, 4.452375, 4.330748], [4.452375, 4.165125, 3.918275], [-0.287235, 0.0, 6.186768], [3.159735, 2.8725, 6.186768], [0.0, 0.0, 0.0], [2.8725, 2.8725, 0.0], [0.0, 0.0, 4.124512], [2.8725, 2.8725, 4.124512], [2.8725, 0.0, 2.062256], [0.0, 2.8725, 2.062256], [2.8725, 0.0, 6.186768], [0.0, 2.8725, 6.186768]]}, "structure_after_relaxing_A": {"symbols": ["O", "O", "O", "O", "O", "O", "O", "O", "O", "O", "O", "O", "Sc", "Sc", "Sc", "Y", "La", "La", "La", "La"], "cell": [[5.745, 0.0, 0.0], [0.0, 5.745, 0.0], [-0.041728, -0.020408, 8.287923]], "positions": [[1.156243, 1.657957, 7.850207], [4.069746, 1.185879, 0.445085], [1.633526, 4.538713, 7.842838], [4.54703, 4.066635, 0.437716], [0.594422, 0.195, 2.056875], [2.258799, 3.072807, 1.993899], [1.045694, 1.69792, 4.644376], [4.042953, 1.079815, 3.620409], [1.660319, 4.644777, 4.667514], [4.657578, 4.026672, 3.643548], [5.10885, -0.215408, 6.231049], [3.444473, 2.651785, 6.294024], [-0.0, 0.0, -0.0], [2.8725, 2.8725, -0.0], [-0.020864, -0.010204, 4.143962], [2.851636, 2.862296, 4.143962], [2.936935, -0.233856, 2.008453], [-0.073336, 2.616641, 2.025712], [2.766337, 0.213448, 6.27947], [0.031609, 3.107951, 6.262212]]}}, {"material": "CaZrO₃", "is_an_ordered_model_of_an_alloy": false, "strains_along_the_cell_vectors_in_the_plane_percent": [1.3, 1.3], "principal_strains_in_the_plane_percent": [1.3, 1.3], "strain_along_the_growth_percent": -0.78, "mean_bonds_A": {"Zr–O": 2.109}, "mean_B_O_B_angles_degrees": {"in the plane": 147.5, "across the plane": 143.3}, "electronic_permittivity_r2scan": 4.26, "share_of_exact_exchange": 0.234, "orbitals_of_the_edges_r2scan": {"valence": {"O 2p": 0.991, "Zr 4p": 0.009}, "conduction": {"O 2p": 0.028, "Zr 4d": 0.971}}, "gap_eV": {"r²SCAN": 4.419, "HSE06": 5.478, "dielectric-dependent hybrid": 6.076, "that hybrid with spin–orbit coupling": 6.067}, "structure_before_relaxing_A": {"symbols": ["O", "O", "O", "O", "O", "O", "O", "O", "O", "O", "O", "O", "Zr", "Zr", "Zr", "Zr", "Ca", "Ca", "Ca", "Ca"], "cell": [[5.745, 0.0, 0.0], [0.0, 5.745, 0.0], [0.0, 0.0, 7.957857]], "positions": [[1.292625, 1.579875, -0.198947], [4.165125, 1.292625, 0.198947], [1.579875, 4.452375, -0.198947], [4.452375, 4.165125, 0.198947], [0.28725, 0.0, 1.989464], [2.58525, 2.8725, 1.989464], [1.292625, 1.579875, 4.177875], [4.165125, 1.292625, 3.779982], [1.579875, 4.452375, 4.177875], [4.452375, 4.165125, 3.779982], [-0.28725, 0.0, 5.968393], [3.15975, 2.8725, 5.968393], [0.0, 0.0, 0.0], [2.8725, 2.8725, 0.0], [0.0, 0.0, 3.978929], [2.8725, 2.8725, 3.978929], [2.8725, 0.0, 1.989464], [0.0, 2.8725, 1.989464], [2.8725, 0.0, 5.968393], [0.0, 2.8725, 5.968393]]}, "structure_after_relaxing_A": {"symbols": ["O", "O", "O", "O", "O", "O", "O", "O", "O", "O", "O", "O", "Zr", "Zr", "Zr", "Zr", "Ca", "Ca", "Ca", "Ca"], "cell": [[5.745, 0.0, 0.0], [0.0, 5.745, 0.0], [0.0, 0.0, 7.957701]], "positions": [[1.159585, 1.712994, 7.512448], [4.032085, 1.159506, 0.445253], [1.712915, 4.585494, 7.512448], [4.585415, 4.032006, 0.445253], [0.616742, 0.234675, 1.989425], [2.255758, 3.107175, 1.989425], [1.159585, 1.712994, 4.424104], [4.032085, 1.159506, 3.533598], [1.712915, 4.585494, 4.424104], [4.585415, 4.032006, 3.533598], [5.128258, -0.234675, 5.968276], [3.489242, 2.637825, 5.968276], [0.0, -0.0, -0.0], [2.8725, 2.8725, -0.0], [0.0, -0.0, 3.978851], [2.8725, 2.8725, 3.978851], [2.933134, -0.259426, 1.989425], [-0.060634, 2.613074, 1.989425], [2.811866, 0.259426, 5.968276], [0.060634, 3.131926, 5.968276]]}}], "superlattice": {"thicknesses_A": {"CaZrO₃": 21.9, "LaSc₀.₇₅Y₀.₂₅O₃": 26.9}, "atoms_held": [1, 3, 6, 8, 11, 14, 17, 20, 23, 26, 29, 31, 34, 36, 39, 42, 45, 48, 51, 53, 56, 59, 63, 66, 70, 73, 76, 79, 82, 85, 89, 92, 95, 98, 102, 105, 108, 111, 115, 118], "structure_before_relaxing_A": {"symbols": ["O", "O", "O", "O", "O", "O", "O", "O", "O", "O", "O", "O", "O", "O", "O", "O", "O", "O", "O", "O", "O", "O", "O", "O", "O", "O", "O", "O", "O", "O", "O", "O", "O", "Zr", "Zr", "Zr", "Zr", "Zr", "Zr", "Zr", "Zr", "Zr", "Zr", "Zr", "Ca", "Ca", "Ca", "Ca", "Ca", "Ca", "Ca", "Ca", "Ca", "Ca", "Ca", "O", "O", "O", "O", "O", "O", "O", "O", "O", "O", "O", "O", "O", "O", "O", "O", "O", "O", "O", "O", "O", "O", "O", "O", "O", "O", "O", "O", "O", "O", "O", "O", "O", "O", "O", "O", "O", "O", "O", "Sc", "Sc", "Sc", "Sc", "Sc", "Sc", "Sc", "Sc", "Sc", "Sc", "Y", "Y", "Y", "La", "La", "La", "La", "La", "La", "La", "La", "La", "La", "La", "La", "La"], "cell": [[5.745, 0.0, 0.0], [0.0, 5.745, 0.0], [-0.135616, -0.066326, 48.819428]], "positions": [[1.023969, 1.646668, 48.374174], [1.159585, 1.712994, 7.512448], [1.159585, 1.712994, 15.470149], [4.032085, 1.159506, 8.402954], [4.032085, 1.159506, 16.360655], [1.577299, 4.519168, 48.374174], [1.712915, 4.585494, 7.512448], [1.712915, 4.585494, 15.470149], [4.585415, 4.032006, 8.402954], [4.585415, 4.032006, 16.360655], [0.616742, 0.234675, 1.989425], [0.616742, 0.234675, 9.947126], [0.616742, 0.234675, 17.904827], [2.255758, 3.107175, 1.989425], [2.255758, 3.107175, 9.947126], [2.255758, 3.107175, 17.904827], [1.159585, 1.712994, 4.424104], [1.159585, 1.712994, 12.381805], [1.159585, 1.712994, 20.339506], [4.032085, 1.159506, 3.533598], [4.032085, 1.159506, 11.491299], [4.032085, 1.159506, 19.449], [1.712915, 4.585494, 4.424104], [1.712915, 4.585494, 12.381805], [1.712915, 4.585494, 20.339506], [4.585415, 4.032006, 3.533598], [4.585415, 4.032006, 11.491299], [4.585415, 4.032006, 19.449], [5.128258, 5.510325, 5.968276], [5.128258, 5.510325, 13.925977], [3.489242, 2.637825, 5.968276], [3.489242, 2.637825, 13.925977], [3.489242, 2.637825, 21.883678], [0.0, 0.0, -0.0], [0.0, 0.0, 7.957701], [0.0, 0.0, 15.915402], [2.8725, 2.8725, 7.957701], [2.8725, 2.8725, 15.915402], [0.0, 0.0, 3.978851], [0.0, 0.0, 11.936552], [0.0, 0.0, 19.894253], [2.8725, 2.8725, 3.978851], [2.8725, 2.8725, 11.936552], [2.8725, 2.8725, 19.894253], [2.933134, 5.485574, 1.989425], [2.933134, 5.485574, 9.947126], [2.933134, 5.485574, 17.904827], [5.684366, 2.613074, 1.989425], [5.684366, 2.613074, 9.947126], [5.684366, 2.613074, 17.904827], [2.811866, 0.259426, 5.968276], [2.811866, 0.259426, 13.925977], [0.060634, 3.131926, 5.968276], [0.060634, 3.131926, 13.925977], [0.060634, 3.131926, 21.883678], [1.187539, 1.673263, 23.517942], [1.145811, 1.652855, 31.805865], [1.104083, 1.632447, 40.093788], [4.059314, 1.180777, 24.400743], [4.017586, 1.160369, 32.688666], [3.975858, 1.139961, 40.976589], [4.069746, 1.185879, 0.445085], [1.664822, 4.554019, 23.510573], [1.623094, 4.533611, 31.798496], [1.581366, 4.513203, 40.086419], [4.536598, 4.061533, 24.393374], [4.49487, 4.041125, 32.681297], [4.453142, 4.020717, 40.96922], [4.54703, 4.066635, 0.437716], [0.58399, 0.189898, 26.012533], [0.542262, 0.16949, 34.300456], [0.500534, 0.149082, 42.588379], [2.248367, 3.067705, 25.949557], [2.206639, 3.047297, 34.23748], [2.164911, 3.026889, 42.525403], [1.035262, 1.692818, 28.600034], [0.993534, 1.67241, 36.887957], [0.951806, 1.652002, 45.17588], [4.032521, 1.074713, 27.576067], [3.990793, 1.054305, 35.86399], [3.949065, 1.033897, 44.151913], [1.649887, 4.639675, 28.623172], [1.608159, 4.619267, 36.911095], [1.566431, 4.598859, 45.199018], [4.647146, 4.02157, 27.599206], [4.605418, 4.001162, 35.887129], [4.56369, 3.980754, 44.175052], [5.140146, 5.544898, 21.898784], [5.098418, 5.52449, 30.186707], [5.05669, 5.504082, 38.47463], [5.014962, 5.483674, 46.762553], [3.434041, 2.646683, 30.249682], [3.392313, 2.626275, 38.537605], [3.350585, 2.605867, 46.825528], [-0.010432, -0.005102, 23.955658], [-0.05216, -0.02551, 32.243581], [-0.093888, -0.045918, 40.531504], [2.862068, 2.867398, 23.955658], [2.82034, 2.84699, 32.243581], [2.778612, 2.826582, 40.531504], [2.8725, 2.8725, -0.0], [-0.031296, -0.015306, 28.09962], [-0.073024, -0.035714, 36.387543], [-0.114752, -0.056122, 44.675466], [2.841204, 2.857194, 28.09962], [2.799476, 2.836786, 36.387543], [2.757748, 2.816378, 44.675466], [2.926503, 5.506042, 25.964111], [2.884775, 5.485634, 34.252034], [2.843047, 5.465226, 42.539957], [5.661232, 2.611539, 25.98137], [5.619504, 2.591131, 34.269293], [5.577776, 2.570723, 42.557216], [2.797633, 0.228754, 21.947205], [2.755905, 0.208346, 30.235128], [2.714177, 0.187938, 38.523051], [2.672449, 0.16753, 46.810974], [0.021177, 3.102849, 30.21787], [-0.020551, 3.082441, 38.505793], [-0.062279, 3.062033, 46.793716]]}, "structure_after_relaxing_A": {"symbols": ["O", "O", "O", "O", "O", "O", "O", "O", "O", "O", "O", "O", "O", "O", "O", "O", "O", "O", "O", "O", "O", "O", "O", "O", "O", "O", "O", "O", "O", "O", "O", "O", "O", "Zr", "Zr", "Zr", "Zr", "Zr", "Zr", "Zr", "Zr", "Zr", "Zr", "Zr", "Ca", "Ca", "Ca", "Ca", "Ca", "Ca", "Ca", "Ca", "Ca", "Ca", "Ca", "O", "O", "O", "O", "O", "O", "O", "O", "O", "O", "O", "O", "O", "O", "O", "O", "O", "O", "O", "O", "O", "O", "O", "O", "O", "O", "O", "O", "O", "O", "O", "O", "O", "O", "O", "O", "O", "O", "O", "Sc", "Sc", "Sc", "Sc", "Sc", "Sc", "Sc", "Sc", "Sc", "Sc", "Y", "Y", "Y", "La", "La", "La", "La", "La", "La", "La", "La", "La", "La", "La", "La", "La"], "cell": [[5.745, 0.0, 0.0], [0.0, 5.745, 0.0], [-0.135616, -0.066326, 48.819428]], "positions": [[1.062494, 1.571537, 48.331748], [1.159585, 1.712994, 7.512448], [1.157493, 1.717348, 15.471931], [4.032085, 1.159506, 8.402954], [4.033956, 1.163622, 16.374909], [1.525412, 4.460774, 48.338106], [1.712915, 4.585494, 7.512448], [1.716222, 4.591547, 15.482377], [4.585415, 4.032006, 8.402954], [4.58677, 4.033563, 16.358804], [0.618226, 0.2443, 1.991205], [0.616742, 0.234675, 9.947126], [0.612914, 0.249576, 17.913267], [2.258439, 3.122313, 2.003486], [2.255758, 3.107175, 9.947126], [2.25102, 3.098994, 17.909037], [1.15131, 1.721676, 4.422778], [1.159585, 1.712994, 12.381805], [1.172844, 1.702356, 20.392358], [4.029714, 1.15936, 3.528394], [4.032085, 1.159506, 11.491299], [4.014683, 1.141067, 19.50022], [1.712037, 4.597007, 4.42465], [1.712915, 4.585494, 12.381805], [1.728854, 4.600035, 20.320486], [4.590548, 4.038471, 3.532501], [4.585415, 4.032006, 11.491299], [4.567246, 4.048613, 19.420858], [5.124936, 5.51384, 5.970643], [5.128258, 5.510325, 13.925977], [3.48736, 2.638938, 5.97082], [3.489242, 2.637825, 13.925977], [3.471013, 2.705352, 21.893589], [-0.029979, -0.01771, 0.044619], [0.0, 0.0, 7.957701], [0.000199, 0.002959, 15.918853], [2.8725, 2.8725, 7.957701], [2.873068, 2.872303, 15.918521], [-0.004449, 0.005662, 3.989862], [0.0, 0.0, 11.936552], [-0.007502, -0.009847, 19.907278], [2.867584, 2.874233, 3.962654], [2.8725, 2.8725, 11.936552], [2.879941, 2.874959, 19.908221], [2.921623, 5.469015, 1.997307], [2.933134, 5.485574, 9.947126], [2.929312, 5.479022, 17.909849], [5.706294, 2.632968, 2.005054], [5.684366, 2.613074, 9.947126], [5.689307, 2.619933, 17.896938], [2.809047, 0.265107, 5.968028], [2.811866, 0.259426, 13.925977], [0.056783, 3.132843, 5.969068], [0.060634, 3.131926, 13.925977], [0.05881, 3.105116, 22.061072], [1.197919, 1.666248, 23.510358], [1.145811, 1.652855, 31.805865], [1.10328, 1.631953, 40.096798], [4.043791, 1.157023, 24.331194], [4.017586, 1.160369, 32.688666], [3.976662, 1.138417, 40.977184], [4.009467, 1.08728, 0.389179], [1.697339, 4.571677, 23.54016], [1.623094, 4.533611, 31.798496], [1.581578, 4.512165, 40.087326], [4.541905, 4.05473, 24.386245], [4.49487, 4.041125, 32.681297], [4.453409, 4.019872, 40.970727], [4.630451, 3.986043, 0.393505], [0.584917, 0.18731, 26.005754], [0.542262, 0.16949, 34.300456], [0.499446, 0.142834, 42.585808], [2.259004, 3.057851, 25.935134], [2.206639, 3.047297, 34.23748], [2.168063, 3.024382, 42.525909], [1.050805, 1.680808, 28.607335], [0.993534, 1.67241, 36.887957], [0.961305, 1.63586, 45.164232], [4.044742, 1.07707, 27.555036], [3.990793, 1.054305, 35.86399], [3.954541, 1.029437, 44.151998], [1.65151, 4.631189, 28.618757], [1.608159, 4.619267, 36.911095], [1.564004, 4.59117, 45.186488], [4.653213, 4.019359, 27.584308], [4.605418, 4.001162, 35.887129], [4.568022, 3.974151, 44.179414], [5.192197, 5.503233, 21.901567], [5.098556, 5.522508, 30.182775], [5.05669, 5.504082, 38.47463], [5.030328, 5.494454, 46.772614], [3.437519, 2.644672, 30.246078], [3.392313, 2.626275, 38.537605], [3.347185, 2.601988, 46.832708], [0.019038, -0.018289, 23.958764], [-0.05216, -0.02551, 32.243581], [-0.094766, -0.047293, 40.527229], [2.850111, 2.874302, 23.930421], [2.82034, 2.84699, 32.243581], [2.779353, 2.825311, 40.531418], [2.893638, 2.853186, 0.057034], [-0.026622, -0.016842, 28.091445], [-0.073024, -0.035714, 36.387543], [-0.106193, -0.064755, 44.65504], [2.848115, 2.852899, 28.089157], [2.799476, 2.836786, 36.387543], [2.761803, 2.813045, 44.680683], [2.937741, 5.498764, 25.94792], [2.884775, 5.485634, 34.252034], [2.844046, 5.46208, 42.53934], [5.666505, 2.613007, 25.95137], [5.619504, 2.591131, 34.269293], [5.581352, 2.5686, 42.553323], [2.824602, 0.240719, 22.029502], [2.753658, 0.207493, 30.230159], [2.714177, 0.187938, 38.523051], [2.66231, 0.172529, 46.808153], [0.025697, 3.101522, 30.210605], [-0.020551, 3.082441, 38.505793], [-0.065104, 3.03676, 46.781189]]}}, "run_times": ["r²SCAN relaxation of a strained layer in the DFT code, 4 runs (20 atoms): 27 to 125 s each on 16 vCPUs (AMD EPYC, Intel Xeon).", "r²SCAN bands and permittivity of a strained layer in the DFT code, 2 runs (20 atoms): 61 to 183 s each on 16 vCPUs (AMD EPYC, Intel Xeon).", "r²SCAN, HSE06, dielectric-dependent hybrid and spin–orbit levels of a strained layer in the DFT code, 2 runs (20 atoms): 115 to 334 s each on 16 vCPUs (AMD EPYC, Intel Xeon).", "r²SCAN relaxation of the superlattice (120 atoms): 261 s on 16 vCPUs (Intel Xeon)."]}